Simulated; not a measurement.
{"series": "Guests making the same hops into vacancies of amorphous Cu₅₀Ta₅₀, in which only the guest changes", "guest": "Zr", "host": "amorphous Cu₅₀Ta₅₀", "what": "One Zr atom on a site of Cu or Ta, hopping into a vacancy of that site's element beside it. A real glass needn't diffuse by vacancies, which can close up, above all when it's warm.", "method": "Plane-wave PAW DFT in our DFT code, in neutral cells at the host's own lattice, with a Gaussian smearing of 0.1 eV and no vibrational terms. r²SCAN relaxed the atoms to about 0.025 eV/Å, and ran climbing-image elastic bands to 0.06, at the one k-point (¼, ¼, ¼) and without the program's default test that a top has only one unstable direction. Its energies are single points with a search for lower electronic states, on a shifted 2×2×2 mesh, with a smooth cutoff centred on 510 eV, and are extrapolated to no smearing. PBEsol and RPBE have the same structures, scaled to the host's volume in that functional, with no relaxation or search of their own, so a very low barrier can come out negative. They start from r²SCAN's state, or for a foreign guest from V to Ni afresh, with a moment on it.", "search": "The learned potential PET-MAD-S 1.6 tried 24 random vacancies, each with up to three of its nearest like atoms. 12 stayed open at both ends of a hop with a barrier, and each took its easiest such hop. r²SCAN ran 10 of them for the host's own atom, and these are among those that it confirmed. So they aren't a fair sample of all its sites, and probably favour that atom over a guest. A guest starts from that atom's band. The potential also relaxed three bowed paths for it, and r²SCAN ran the lowest that went another way, if that was about as low. Other neighbours' hops, and the vacancy's way back round the guest, weren't tried.", "definitions": "The substitution energy is that of exchanging a host atom for the guest, with both elements as reservoirs. It and the binding count from any lower state to which the host relaxed once its atom was put back (host_settled_by_eV). A vacancy's formation energy is against its own element too. The binding is positive where the guest makes the vacancy cheaper to form. The barrier is the path's top over its start. The activation over the host's own atom is the guest's barrier, less that atom's on the same hop and less the binding. An element's reference is its crystal, relaxed in each functional: hexagonal close-packed Zr; face-centred cubic Cu; body-centred cubic Ta. A rate is (kT/h) exp(−barrier/kT), with that prefactor assumed, for a guest that is already at the start. It ignores the hop back, and so is no rate of diffusion. Neighbours lie within 0.45 Å of the sum of the two covalent radii. Charges and volumes are Bader's, and are null where the program warned of unstable basins at or beside the guest, and for Be, whose charges proved erratic. Moments are Hirshfeld's, and in a host that is otherwise no magnet a small one on the cell alone may be an artefact. atoms_near lists those within 3.6 Å of the guest, by their x, y and z from it in Å. band is at the one k-point, and gives each image's distance of the guest from its start in Å, and its energy in eV. Of the other bands, an unfinished one was usually stopped as too high, so its top is no saddle, and one to no well ends under 0.05 eV below its top. band's_warnings are the program's own codes. estimated_change_at_a_relaxed_volume_eV comes from the pressures and the bulk modulus, and isn't included in any value.", "lab_check": "This missed its check. In 14 cases in glasses of metals alone, changes between guests in the main method's mean activation over the host's own atom were set against those in measured activation energies of diffusion (Hahn et al., 1987; Dörner and Mehrer, 1991; Sharma et al., 1994; Faupel et al., 2003). They were off by a mean of 0.28 eV, or 99% of their measured size, and 3 of the 6 over 0.3 eV had the right sign. No barrier, binding, substitution energy or vacancy's energy was checked by itself.", "known_errors": "Sites differ, and one guest's barriers in one host scatter by a median 60% of their mean. A missed path leaves a barrier too high. Twice as many bowed paths from another seed moved 48 barriers by a mean of 0.000 eV (0.0% of their mean size). Going from the one k-point to the mesh moved 1309 barriers of voids and vacancies by a mean of 0.05 eV (5% of their mean size), and a 3×3×3 mesh then moved 16 voids' barriers by a mean of 0.02 eV (1% of their mean size). VASP's r²SCAN, on the same structures, differed from 23 barriers by a mean of 0.005 eV (0.5% of their mean size). The test of a top's order left 13 voids' barriers unchanged, 12 of them in metallic glasses. Three more, in trial cells of nitrides, gave no comparison, as the repeat found a lower start. No larger cell was tried.", "the_host": {"cells": "3 periodic cells with no surface, chosen from four or five for a low energy and no strong Bragg peak, though so small a cell can be partly ordered or demixed. Learned potentials quenched them from the melt (NEP89, under 1 GPa, at about 2 K/ps; PET-MAD-S 1.6 at about 50 K/ps). The learned PET-MAD-S 1.6 annealed each briefly and kept whichever of 550 or more local disturbances, swaps of unlike atoms among them, lowered it, and r²SCAN relaxed it to about zero stress. Such a glass can still settle further, and a deposited film can be more porous, less pure or crystalline.", "atoms_in_a_cell": {"Cu": 50, "Ta": 50}, "in_r²SCAN_without_spin": {"density_g_cm3": 13.54, "one_cell's_rough_bulk_modulus_GPa": 190, "states_at_the_Fermi_level_per_eV_and_atom": 0.66}}, "over_the_hops": {"on_Cu_sites": {"substitution_energy_eV": {"count": 2, "mean": {"r²SCAN": 0.69, "PBEsol": 0.59, "RPBE": 0.59}, "r²SCAN's_range": [0.6, 0.77], "r²SCAN's_standard_error": 0.09, "methods'_agreement_beyond_0.05_eV": {"on_each_member's_sign": {"agree": 2, "disagree": 0}, "on_each_pair's_order": {"agree": 1, "disagree": 0}}}, "binding_to_the_vacancy_eV": {"count": 1, "mean": {"r²SCAN": 0.0, "PBEsol": -0.01, "RPBE": 0.0}, "methods'_agreement_beyond_0.05_eV": {"on_each_member's_sign": {"agree": 0, "disagree": 0, "too_close_to_tell": 1}}}, "barrier_eV": {"count": 1, "mean": {"r²SCAN": 0.55, "PBEsol": 0.55, "RPBE": 0.37}, "methods'_agreement_beyond_0.05_eV": {"on_each_member's_sign": {"agree": 1, "disagree": 0}}}, "activation_over_the_host's_own_atom_eV": {"count": 1, "mean": {"r²SCAN": -0.59, "PBEsol": -0.53, "RPBE": -0.6}, "methods'_agreement_beyond_0.05_eV": {"on_each_member's_sign": {"agree": 1, "disagree": 0}}}}, "on_Ta_sites": {"substitution_energy_eV": {"count": 2, "mean": {"r²SCAN": 0.02, "PBEsol": -0.04, "RPBE": -0.03}, "r²SCAN's_range": [-0.14, 0.19], "r²SCAN's_standard_error": 0.16, "methods'_agreement_beyond_0.05_eV": {"on_each_member's_sign": {"agree": 2, "disagree": 0}, "on_each_pair's_order": {"agree": 1, "disagree": 0}}}, "binding_to_the_vacancy_eV": {"count": 1, "mean": {"r²SCAN": 0.85, "PBEsol": 0.77, "RPBE": 0.75}, "methods'_agreement_beyond_0.05_eV": {"on_each_member's_sign": {"agree": 1, "disagree": 0}}}, "barrier_eV": null, "activation_over_the_host's_own_atom_eV": null}}, "hops": [{"hop": 1, "cell": 1, "between_sites_of": "Cu", "no_barrier": "From both sites the guest relaxed to within 1 Å of one place, so it makes no hop between them.", "no_binding": "The guest's places with and without the vacancy are 1.1 Å apart, so the difference between two sites might count as binding.", "doubts": ["At the start, the guest lies over 1 Å from its place in the hop of the host's own atom."], "substitution_energy_eV": {"r²SCAN": 0.6, "PBEsol": 0.54, "RPBE": 0.46}, "barrier_of_the_host's_own_atom_eV": {"r²SCAN": 0.41, "PBEsol": 0.36, "RPBE": 0.22}, "vacancy's_formation_energy_with_no_guest_eV": {"r²SCAN": 1.81, "PBEsol": 1.83, "RPBE": 1.63}, "in_r²SCAN": {"with_no_vacancy": {"distance_from_the_site_Å": 0.4, "neighbours": {"Cu": {"count": 5, "shortest_Å": 2.48, "mean_Å": 2.74}, "Ta": {"count": 8, "shortest_Å": 2.84, "mean_Å": 3.06}}, "charge_e": 1.11, "volume_Å³": 14.6, "moment_μB": 0.0}, "at_the_start": {"neighbours": {"Cu": {"count": 3, "shortest_Å": 2.97, "mean_Å": 3.21}, "Ta": {"count": 12, "shortest_Å": 2.73, "mean_Å": 3.23}}, "charge_e": 1.08, "volume_Å³": 16.0, "moment_μB": 0.0, "atoms_near": "Ta 2.01 -1.24 1.37; Ta -2.68 0.74 -0.14; Ta 1.94 -0.94 -1.97; Ta -1.20 1.87 1.96; Cu -0.96 1.51 -2.37; Ta -1.16 -1.15 -2.64; Ta 2.72 1.54 0.48; Cu -1.08 2.96 -0.50; Ta 0.46 -3.06 -0.82; Ta -2.45 -2.18 -0.44; Ta -2.24 -0.80 2.33; Cu 0.84 3.22 0.93; Ta -0.41 -2.97 1.93"}}}, {"hop": 2, "cell": 1, "between_sites_of": "Ta", "no_barrier": "The guest hardly rests at its start, as its path rises by under 0.05 eV, on the band or in the single points.", "substitution_energy_eV": {"r²SCAN": 0.19, "PBEsol": 0.1, "RPBE": 0.11}, "binding_to_the_vacancy_eV": {"r²SCAN": 0.85, "PBEsol": 0.77, "RPBE": 0.75}, "barrier_of_the_host's_own_atom_eV": {"r²SCAN": 0.62, "PBEsol": 0.58, "RPBE": 0.61}, "vacancy's_formation_energy_with_no_guest_eV": {"r²SCAN": 2.24, "PBEsol": 2.27, "RPBE": 2.0}, "in_r²SCAN": {"with_no_vacancy": {"distance_from_the_site_Å": 0.1, "neighbours": {"Cu": {"count": 4, "shortest_Å": 2.69, "mean_Å": 2.74}, "Ta": {"count": 10, "shortest_Å": 2.64, "mean_Å": 3.08}}, "charge_e": 1.1, "volume_Å³": 14.1, "moment_μB": 0.0}, "at_the_start": {"neighbours": {"Cu": {"count": 4, "shortest_Å": 2.67, "mean_Å": 2.72}, "Ta": {"count": 10, "shortest_Å": 3.04, "mean_Å": 3.31}}, "charge_e": 1.45, "volume_Å³": 15.3, "moment_μB": 0.0, "atoms_near": "Cu 1.22 -1.80 1.54; Cu 0.06 -0.49 -2.62; Cu -0.78 -0.48 2.56; Cu 0.15 1.84 -2.12; Ta -2.79 0.83 0.86; Ta 1.61 2.58 0.28; Ta -2.39 0.76 -1.75; Ta 2.14 -1.99 -1.00; Ta -1.18 3.08 -0.08; Ta -0.50 2.24 2.39; Ta 1.72 0.55 2.86; Ta 2.70 0.90 -2.02"}}}, {"hop": 3, "cell": 2, "between_sites_of": "Ta", "no_barrier": "The guest hardly rests at its start, as its path rises by under 0.05 eV, on the band or in the single points.", "no_binding": "The guest's places with and without the vacancy are 1.0 Å apart, so the difference between two sites might count as binding.", "substitution_energy_eV": {"r²SCAN": -0.14, "PBEsol": -0.17, "RPBE": -0.17}, "barrier_of_the_host's_own_atom_eV": {"r²SCAN": 0.22, "PBEsol": 0.18, "RPBE": 0.2}, "vacancy's_formation_energy_with_no_guest_eV": {"r²SCAN": 2.41, "PBEsol": 2.34, "RPBE": 2.19}, "in_r²SCAN": {"with_no_vacancy": {"distance_from_the_site_Å": 0.2, "neighbours": {"Cu": {"count": 7, "shortest_Å": 2.53, "mean_Å": 2.85}, "Ta": {"count": 7, "shortest_Å": 2.87, "mean_Å": 3.11}}, "charge_e": 1.26, "volume_Å³": 14.4, "moment_μB": 0.0}, "at_the_start": {"neighbours": {"Cu": {"count": 7, "shortest_Å": 2.54, "mean_Å": 2.92}, "Ta": {"count": 7, "shortest_Å": 2.94, "mean_Å": 3.22}}, "charge_e": 1.37, "volume_Å³": 15.2, "moment_μB": 0.0, "atoms_near": "Cu 1.05 -1.45 1.81; Cu 0.92 1.19 2.19; Cu -1.84 1.85 -0.88; Cu -1.30 2.07 1.44; Cu 2.36 0.82 -1.48; Ta -1.90 -0.52 -2.18; Ta -0.31 -2.89 -0.48; Ta 0.78 -1.30 -2.68; Ta 0.77 3.00 -0.21; Ta 0.25 1.57 -2.69; Cu 3.14 -0.80 0.60; Cu 2.93 1.64 0.78"}}}, {"hop": 4, "cell": 3, "between_sites_of": "Cu", "barrier_eV": {"r²SCAN": 0.55, "PBEsol": 0.55, "RPBE": 0.37}, "end_over_start_eV": {"r²SCAN": 0.33, "PBEsol": 0.34, "RPBE": 0.16}, "substitution_energy_eV": {"r²SCAN": 0.77, "PBEsol": 0.64, "RPBE": 0.72}, "binding_to_the_vacancy_eV": {"r²SCAN": 0.0, "PBEsol": -0.01, "RPBE": 0.0}, "activation_over_the_host's_own_atom_eV": {"r²SCAN": -0.59, "PBEsol": -0.53, "RPBE": -0.6}, "barrier_of_the_host's_own_atom_eV": {"r²SCAN": 1.14, "PBEsol": 1.1, "RPBE": 0.97}, "vacancy's_formation_energy_with_no_guest_eV": {"r²SCAN": 0.45, "PBEsol": 0.48, "RPBE": 0.47}, "log10_of_the_hop's_rate_per_s": {"100 °C": {"r²SCAN": 5.5, "PBEsol": 5.4, "RPBE": 7.8, "spread": 2.4}, "400 °C": {"r²SCAN": 9.0, "PBEsol": 9.0, "RPBE": 10.3, "spread": 1.3}}, "in_r²SCAN": {"with_no_vacancy": {"distance_from_the_site_Å": 0.5, "neighbours": {"Cu": {"count": 8, "shortest_Å": 2.62, "mean_Å": 2.9}, "Ta": {"count": 6, "shortest_Å": 2.74, "mean_Å": 2.98}}, "charge_e": 1.07, "volume_Å³": 14.4, "moment_μB": 0.0}, "at_the_start": {"neighbours": {"Cu": {"count": 7, "shortest_Å": 2.55, "mean_Å": 2.83}, "Ta": {"count": 7, "shortest_Å": 2.75, "mean_Å": 3.11}}, "charge_e": 1.09, "volume_Å³": 14.3, "moment_μB": 0.0, "atoms_near": "Cu 1.80 1.17 1.38; Cu -0.37 0.33 -2.59; Cu 1.62 1.70 -1.22; Ta -2.57 -0.48 -0.85; Cu -0.96 -2.48 0.75; Ta -1.84 0.00 2.12; Ta 1.92 -1.80 1.05; Ta -0.82 2.62 -1.02; Cu 0.59 -0.54 2.83; Ta 1.62 -1.36 -2.16; Cu -0.75 -2.53 -1.67; Cu -2.45 1.86 0.72; Ta 3.57 -0.05 -0.37"}, "at_the_top": {"neighbours": {"Cu": {"count": 4, "shortest_Å": 2.54, "mean_Å": 2.71}, "Ta": {"count": 9, "shortest_Å": 2.62, "mean_Å": 3.21}}, "charge_e": 1.07, "volume_Å³": 15.2, "moment_μB": 0.0, "atoms_near": "Cu -2.00 -1.01 -1.19; Cu -1.82 -1.01 1.47; Ta 1.57 1.08 -1.79; Cu -0.81 2.06 -1.53; Ta 1.44 0.16 2.32; Ta 2.82 -1.01 -0.10; Cu -0.51 -0.17 -3.03; Ta -2.86 1.33 -0.16; Ta -1.36 1.37 2.52; Ta 0.34 -3.00 1.15; Ta 0.34 -2.84 -2.03; Cu 1.15 3.35 -0.36; Ta 3.04 1.76 0.66"}, "moving_most_across_the_top": "the guest", "at_the_end": {"neighbours": {"Cu": {"count": 5, "shortest_Å": 2.51, "mean_Å": 2.8}, "Ta": {"count": 9, "shortest_Å": 2.7, "mean_Å": 3.23}}, "charge_e": 0.99, "volume_Å³": 15.1, "moment_μB": 0.0}, "jump_Å": 3.06, "neighbours_left_behind": 8, "other_atoms_that_moved_over_1_Å": ["Ta 1.4", "Cu 1.0"], "band": [[0.0, 0.0], [0.1, 0.05], [0.5, 0.43], [0.9, 0.48], [1.4, 0.46], [2.0, 0.54], [2.9, 0.4], [3.1, 0.4]], "band's_warnings": ["neb_end_point"], "moved_with_spin": false, "rise_in_the_cell's_pressure_from_start_to_top_GPa": 0.28, "estimated_change_at_a_relaxed_volume_eV": {"barrier": 0.0}}}], "run_times": ["r²SCAN relaxations and elastic bands in our DFT code, for a hop into a vacancy, 3 runs (99 atoms): 32 to 36 s each on one H200.", "searches for lower electronic states, and single points in r²SCAN, PBEsol and RPBE, in our DFT code, 6 runs (99 to 100 atoms): 49 to 163 s each on one H200.", "a search for paths on the learned potential PET-MAD-S 1.6, 4 runs (99 atoms): 35 to 805 s each on 4 vCPUs (AMD EPYC, Intel Xeon).", "r²SCAN relaxations and elastic bands in our DFT code, for a hop into a vacancy, 5 runs (99 atoms): 21 to 99 s each on one H100.", "searches for lower electronic states, and single points in r²SCAN, PBEsol and RPBE, in our DFT code, 9 runs (99 to 100 atoms): 54 to 162 s each on one H100.", "r²SCAN relaxations in our DFT code, of a guest on the host's site, 4 runs (100 atoms): 222 to 422 s each on 8 vCPUs (AMD EPYC, AMD EPYC 9755, Intel Xeon).", "r²SCAN relaxation of an element's crystal in our DFT code, 3 runs (1 to 2 atoms): 9 to 12 s each on 8 vCPUs (AMD EPYC).", "PBEsol relaxation of an element's crystal in our DFT code, 3 runs (1 to 2 atoms): 7 to 8 s each on 8 vCPUs (AMD EPYC).", "RPBE relaxation of an element's crystal in our DFT code, 3 runs (1 to 2 atoms): 8 to 9 s each on 8 vCPUs (AMD EPYC)."]}